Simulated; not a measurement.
{"formula": "C16H13BrO", "space_group": "P-1", "property": "spin–orbit splittings at the band edges", "method": {"name": "r²SCAN with spin–orbit coupling", "program": "dft", "known_error": "In our tests on 11 semiconductors with no atom heavier than tellurium, r²SCAN's split-off energies were typically 5% under the measured ones (in Carrier and Wei, arXiv:cond-mat/0403409), while its gaps are usually too narrow, and its spin splittings have had only one test against measurement (Sakano et al., arXiv:1205.3005)."}, "notes": ["The bands, and so the gap, were made self-consistent with spin–orbit coupling, with no atom moved.", "The crystal has an inversion, which with time reversal keeps every level twofold, so no band's spins are split.", "Coordinates of k are in the reciprocal axes of the conventional cell.", "The remaining notes are on the crystal's structure and ground state.", "In a crystal of molecules, the gap in r²SCAN+rVV10 was typically 35 to 45% narrower than by G₀W₀ in our tests."], "values": {"r²SCAN_gap_without_the_coupling_eV": 2.52, "r²SCAN_gap_with_the_coupling_eV": 2.52, "valence_top_at": "near k = (0.21, −0.08, 0.33)", "conduction_bottom_at": "zone-boundary point k = (0, 0, 0.5)", "valence_spin_splitting_meV": 0, "valence_spin_splitting_coefficient_α_eV_Å": 0, "conduction_spin_splitting_meV": 0, "conduction_spin_splitting_coefficient_α_eV_Å": 0}, "structure": {"cell": {"a": 5.766, "b": 6.974, "c": 15.461, "alpha": 83.28, "beta": 86.89, "gamma": 88.92}, "sites": [["C", "2i", 0.0299, 0.2966, 0.4352], ["C", "2i", 0.0296, 0.3856, 0.1901], ["C", "2i", 0.0478, 0.6382, 0.6536], ["C", "2i", 0.1012, 0.3359, 0.2741], ["C", "2i", 0.0978, 0.7904, 0.4123], ["C", "2i", 0.1528, 0.7535, 0.4959], ["C", "2i", 0.1777, 0.8464, 0.2543], ["C", "2i", 0.1903, 0.5323, 0.8242], ["C", "2i", 0.255, 0.8532, 0.3384], ["C", "2i", 0.2722, 0.4798, 0.9143], ["C", "2i", 0.2674, 0.555, 0.6675], ["C", "2i", 0.3171, 0.9171, 0.1826], ["C", "2i", 0.3346, 0.5003, 0.7516], ["C", "2i", 0.3894, 0.0011, 0.7258], ["C", "2i", 0.4749, 0.9291, 0.3473], ["C", "2i", 0.4665, 0.0054, 0.8095], ["H", "2i", 0.0094, 0.7864, 0.2462], ["H", "2i", 0.0825, 0.2279, 0.602], ["H", "2i", 0.1439, 0.358, 0.1346], ["H", "2i", 0.1799, 0.5626, 0.9614], ["H", "2i", 0.2709, 0.2717, 0.2852], ["H", "2i", 0.2447, 0.3263, 0.9361], ["H", "2i", 0.2224, 0.9381, 0.7186], ["H", "2i", 0.331, 0.7605, 0.5144], ["H", "2i", 0.3876, 0.5329, 0.6131], ["H", "2i", 0.361, 0.9485, 0.8665], ["H", "2i", 0.4581, 0.5048, 0.9162], ["H", "2i", 0.4639, 0.0619, 0.5882], ["H", "2i", 0.5048, 0.4355, 0.7614], ["O", "2i", 0.2379, 0.2798, 0.4492], ["Br", "2i", 0.2016, 0.9134, 0.0698]], "relaxed_in": "r²SCAN+rVV10", "starting_structure": "a measured one from the Crystallography Open Database"}, "ground_state": {"method": "r²SCAN+rVV10", "program": "dft", "energy_above_hull_meV_per_atom": 188, "magnetic_order": "none"}, "notes_on_the_results": {"notes": ["Without the coupling, neither edge is a threefold level that lies clear of the other bands, so no split-off energy is given.", "The remaining notes are on the crystal's structure and ground state.", "Its volume ends 7% smaller than in the measured structure from which it began. The calculation leaves out thermal and zero-point expansion."]}, "run_times": {"this_property": ["r²SCAN single point, 2 runs (62 atoms): 8 s (16 k-points) and 17 s (72 k-points) on 16 vCPUs (AMD EPYC).", "r²SCAN single point with band energies, 2 runs (62 atoms, 16 k-points): 13 s (bands at 38 k-points) and 18 s (bands at 70 k-points) on 16 vCPUs (AMD EPYC).", "r²SCAN+SOC single point with band energies (62 atoms, 16 k-points, with a search for the band edges over many further k-points): 22 s on 16 vCPUs (AMD EPYC).", "Together these used 21 vCPU-minutes."]}}